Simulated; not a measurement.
{"formula": "Mg5PdAu2Sn2", "space_group": "P4/mbm", "property": "orbital make-up of the electronic states", "method": {"name": "r²SCAN, with Löwdin's projections of the states", "program": "our DFT code", "known_error": "In our tests on 61 crystals, our DFT code and VASP agreed within 0.05 eV on a centre and 1 point on a share nine times in ten, but another choice of orbitals often changes a share by 10 to 60% of itself, and typically moves a centre by 0.1 eV, or by 0.3 for an early metal's d and 0.7 for a metal's p."}, "notes": ["Our DFT code projects the states on free atoms' orbitals, made orthogonal by Löwdin's method, and our own script averages over energy, so counts and shares are approximate.", "A shell's centre is the mean energy of the middle 80% of its filled states, over all its element's atoms, and its marks are the means around their 10% and 90% points. Its count includes its share of the bonds, so a formally empty shell has one too.", "Energies are from the Fermi level, and states are counted down to −12 eV, or −17 for Sn 5s and Sn 5p. A shell may have gaps between its marks, so its centre is a mean and needn't be a level. Weight in a distant band can pull a mark far out, and the centre too.", "Densities of states are of both spins, and are converged to about 5%, except beside narrow peaks and in dips. Those at the Fermi level are averaged over about 0.1 eV, so beside a steep edge they take in its tail.", "These states are calculated without spin–orbit coupling, which would split Au 5d and Sn 5p."], "caution": "Some of these results are doubtful; see the notes after them.", "structure": {"cell": {"a": 11.402, "c": 3.122}, "sites": [["Mg", "2c", 0, 0.5, 0.5], ["Mg", "8j", 0.0327, 0.1942, 0.5], ["Pd", "2a", 0, 0, 0], ["Au", "4g", 0.3627, 0.8627, 0], ["Sn", "4g", 0.1857, 0.6857, 0]], "relaxed_in": "r²SCAN", "starting_structure": "a calculated one from the Alexandria database"}, "values": {"filled_shells": {"Pd 4d": {"electrons_per_atom": 9.7, "centre_eV": -3.29, "lower_mark_eV": -4.1, "upper_mark_eV": -2.4}, "Au 5d": {"electrons_per_atom": 9.8, "centre_eV": -5.23, "lower_mark_eV": -6.0, "upper_mark_eV": -4.2}, "Sn 5s": {"electrons_per_atom": 1.8, "centre_eV": -7.12, "lower_mark_eV": -9.5, "upper_mark_eV": -2.5}, "Sn 5p": {"electrons_per_atom": 3.3, "centre_eV": -2.87, "lower_mark_eV": -6.7, "upper_mark_eV": -0.5}}, "states_at_the_fermi_level_per_eV_per_atom": 0.3, "mean_states_per_eV_per_atom_in_ranges_from_the_fermi_level": {"−1.5 to 0 eV": 0.34, "−0.3 to 0 eV": 0.34, "0 to 0.3 eV": 0.27, "0 to 1.5 eV": 0.33}, "shares_at_the_fermi_level_percent": {"Sn 5p": 39, "Sn 5s": 3, "Au 5d": 3, "Pd 4d": 3, "the rest": 51}, "states_at_the_fermi_level_per_eV_per_atom_of_its_element": {"Pd 4d": 0.09, "Au 5d": 0.05, "Sn 5s": 0.052, "Sn 5p": 0.59}}, "ground_state": {"method": "r²SCAN", "program": "our DFT code", "energy_above_hull_meV_per_atom": 110, "magnetic_order": "none"}, "notes_on_the_results": {"notes": ["Within 1.5 eV of the Fermi level the density of states, per eV and atom and averaged over about 0.1 eV, is highest (0.40) at +1.15 eV. Within 1.5 eV of the Fermi level it is lowest (0.26) at +0.20 eV.", "The rest of the states lies in shells that aren't named, such as most elements' outer s, or in no orbital, as between the atoms. At the Fermi level it is so large that the named shells are a poor description. Most metals' empty p shells aren't projected on, so their neighbours' counts and shares take in part of that weight."]}, "run_times": {"this_property": ["Our DFT code, r²SCAN single point with density of states (20 atoms, 99 k-points, 756-point k-mesh for the density of states): 24 s on 16 vCPUs (AMD EPYC)."]}}